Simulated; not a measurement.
{"formula": "WCrRh6", "space_group": "P-6m2", "property": "plasma frequency and Fermi velocity", "method": {"name": "r²SCAN", "program": "The DFT code and BoltzTraP2 26.3.1", "known_error": "In our tests on 28 metals, its plasma frequencies missed the measured ones by 13% in the median and were mostly too high, most of all in the magnets Fe and FeSn, at 1.7 and 2.6 times the measured."}, "notes": ["BoltzTraP2 interpolated the bands from 198 irreducible k-points. The sums over the Fermi surface are at 300 K, without spin–orbit coupling. The plasma frequency is Drude's, unscreened. All electrons are taken to have one mean free path λ, which isn't calculated. Correlations that make electrons heavier are left out.", "These are the figures of the magnetic order that is given, and can change much with that order.", "The remaining notes are on the crystal's structure and ground state.", "r²SCAN puts the magnetic metals Cr, Fe and Co too low in energy beside many of their compounds, so one that has been made can seem unstable, most of all where that element is among its competing phases.", "r²SCAN can give a metal moments that are too large, or that the real one lacks, and can choose the wrong order."], "structure": {"cell": {"a": 5.438, "c": 4.315}, "sites": [["W", "1a", 0, 0, 0], ["Cr", "1d", "1/3", "2/3", 0.5], ["Rh", "3j", 0.4982, 0.5018, 0], ["Rh", "3k", 0.8327, 0.1673, 0.5]], "relaxed_in": "r²SCAN", "starting_structure": "a calculated one from the Open Quantum Materials Database"}, "values": {"plasma_frequency_eV": 4.07, "rms_fermi_velocity_1e5_m_per_s": 3.26, "resistivity_times_mean_free_path_1e-16_ohm_m2": 10.5, "lowest_plasma_frequency_eV": 3.58, "highest_plasma_frequency_eV": 4.3, "resistivity_times_mean_free_path_along_best_axis_1e-16_ohm_m2": 9.79, "resistivity_times_mean_free_path_along_worst_axis_1e-16_ohm_m2": 12.4}, "ground_state": {"method": "r²SCAN", "program": "dft", "energy_above_hull_meV_per_atom": 9, "magnetic_order": "antiferromagnetic"}, "notes_on_the_results": {"notes": ["The plasma frequency is 4.30 eV in the ab plane and 3.58 along c, with a root mean square of 4.07. On their own k-mesh, these sums have 0.83 states per eV and atom at the Fermi level.", "The resistivity times λ is 9.79 × 10⁻¹⁶ Ω m² in the ab plane and 12.4 along c, with a harmonic mean of 10.5."]}, "run_times": {"this_property": ["r²SCAN single point with band energies, 5 runs (16 atoms, 486 k-points, spin-polarised): from 38 s (bands at 48 k-points) to 1.9 min (bands at 320 k-points) on 16 vCPUs, summing to 6.4 min.", "BoltzTraP2, band interpolation and Boltzmann transport, 3 runs (16 atoms, 34 bands): from 8 s (198 irreducible k-points) to 10 s (95 irreducible k-points) on 4 vCPUs (AMD EPYC), summing to 28 s.", "Together these used 1.7 vCPU-hours."]}}